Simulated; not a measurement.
{"formula": "Ca4GdO(BO3)3", "space_group": "Cm", "property": "the elastic constants, and the bulk, shear and Young's moduli", "method": {"name": "small strains, starting from the crystal as relaxed in vdW-DF2", "program": "VASP 6.6.1", "run_in": "vdW-DF2", "as_run": ["VASP strained the relaxed crystal, in vdW-DF2."], "in_general": "The cell is strained slightly along each independent direction, its atoms are relaxed, and the elastic constants are read from the stresses, in the ground state's own method and magnetic order. The moduli are Hill's means for a dense polycrystal at 0 K. They say how a perfect crystal gives at first, and nothing of when it yields or breaks. Our DFT code, VASP or ABINIT gives the forces and stresses, and our own scripts fit the constants to them. Outside our DFT code they also relax the atoms, and they correct VASP's stress for its cutoff."}, "notes": ["VASP strained the relaxed crystal, in vdW-DF2."], "values": {"bulk_modulus_in_GPa": 97, "shear_modulus_in_GPa": 43, "Young's_modulus_in_GPa": 112}, "structure": {"cell": {"a": 8.211, "b": 16.336, "c": 3.607, "beta": 101.16}, "sites": [["Ca", "4b", 0, 0.1132, 0], ["Ca", "4b", 0.1226, 0.3184, 0.3285], ["Gd", "2a", 0.3603, 0, 0.6743], ["B", "2a", 0.7353, 0, 0.3738], ["B", "4b", 0.3073, 0.1955, 0.7521], ["O", "2a", 0.1843, 0, 0.093], ["O", "2a", 0.5619, 0, 0.2786], ["O", "4b", 0.1513, 0.173, 0.5559], ["O", "4b", 0.3199, 0.426, 0.4208], ["O", "4b", 0.3252, 0.2697, 0.942], ["O", "4b", 0.4444, 0.1441, 0.7534]], "relaxed_in": "vdW-DF2", "starting_structure": "a measured one from the Crystallography Open Database"}, "notes_on_the_results": {"notes": ["Elastic constants in GPa (atoms relaxed under strains of about 1%, x along a and y in the plane of a and b): C₁₁ = 160, C₁₂ = 61.3, C₁₃ = 74.4, C₂₂ = 166, C₂₃ = 61.3, C₃₃ = 154, C₄₄ = 30.3, C₅₅ = 43.2, C₆₆ = 51.0, C₁₅ = 3.5, C₂₅ = 1.0, C₃₅ = 4.7, C₄₆ = 5.0.", "A polycrystal, by Hill's mean: bulk modulus 97.0 GPa, shear modulus 42.7 GPa, Young's modulus 112 GPa, Poisson's ratio 0.31."]}, "run_times": {"this_calculation": ["The learned potential PET-OMat, finite-difference Hessian to precondition DFT's relaxation, 9 runs (18 atoms): 13 to 18 s each on 4 vCPUs (Intel Xeon), summing to 2.4 min.", "VASP, vdW-DF2 relaxation in a fixed cell for the elastic constants, 9 runs (18 atoms, 81 k-points, spin-polarised): from 6.1 min (3 steps) to 15 min (5 steps) on 32 vCPUs, summing to 94 min.", "Together these used 50 vCPU-hours."]}}